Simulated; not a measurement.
{"formula": "OsSb2", "space_group": "Pnnm", "property": "relaxed structure and ground state", "method": {"name": "r²SCAN", "program": "VASP 6.6.1", "in_general": "The crystal is relaxed with density functional theory in VASP, a plane-wave PAW code, using r²SCAN, a meta-GGA functional, with spin. DFT starts from a learned potential's guess (PET-MAD or PET-OMat) where that lies near the starting structure, and from the starting structure too where the guess goes far. A few collinear magnetic orders are tried wherever a moment survives, and the relaxation keeps the starting symmetry unless such an order lowers it. All this is at 0 K, for perfectly ordered crystals, without zero-point energy, spin–orbit coupling, a Hubbard U or long-range dispersion forces. VASP gives the energies, forces and stresses, and our own optimiser moves the atoms and the cell, with the stress corrected for the finite cutoff."}, "values": {"volume_Å3_per_atom": 21.71, "density_g_per_cm3": 11.06, "formation_energy_eV_per_atom": -0.057, "cohesive_energy_eV_per_atom": 4.42, "band_gap_eV": 0.51, "least_direct_gap_eV": 0.95, "magnetic_order": "none"}, "structure": {"cell": {"a": 5.969, "b": 6.727, "c": 3.244}, "sites": [["Os", "2a", 0, 0, 0], ["Sb", "4g", 0.182, 0.3589, 0]], "relaxed_in": "r²SCAN", "starting_structure": "a measured one from the Crystallography Open Database", "before_relaxation": {"space_group": "Pnnm", "cell": {"a": 5.938, "b": 6.696, "c": 3.204}, "sites": [["Os", "2a", 0, 0, 0], ["Sb", "4g", 0.1804, 0.3589, 0]]}}, "measured": ["Measured at 298 K: a = 5.938 Å, b = 6.696 Å and c = 3.204 Å (Bugaris et al., Inorganic Chemistry, 2014; COD 4340967). The relaxed volume is 2.2% larger. In the measured cell, the relaxed fractional coordinates put every atom within 0.01 Å of its measured place."], "notes_on_the_results": {"notes": ["Relaxed OsSb₂: space group Pnnm, 6 atoms in the primitive cell, 21.71 Å³ per atom, 11.06 g/cm³", "Neighbours: Os has 6 Sb (2 at 2.65 and 4 at 2.67 Å) and 2 Os at 3.24 Å. Sb has 3 Os (1 at 2.65 and 2 at 2.67 Å) and 1 Sb at 2.88 Å.", "Formation energy: −0.057 eV per atom, from hcp Os (space group P6_3/mmc) and rhombohedral Sb (space group R-3m).", "Magnetism: no moments survive from a start with parallel spins.", "Band gap (r²SCAN): 0.51 eV, indirect, from the zone-boundary point k = (0.5, 0.5, 0.5) to a point near k = (0, 0, 0.25). The least direct gap is 0.95 eV, at a point near k = (0, 0.23, 0.25). Here k is in the reciprocal axes of the conventional cell."]}, "run_times": {"this_calculation": ["VASP, r²SCAN single point, 3 runs (6 atoms): from 58 s (32 k-points, spin-polarised, light settings) to 2.2 min (192 k-points) on 4 vCPUs (AMD EPYC), summing to 5.0 min.", "The learned potential PET-OMat, finite-difference Hessian to precondition DFT's relaxation (6 atoms): 10 s on 4 vCPUs (AMD EPYC).", "VASP, r²SCAN relaxation (6 atoms, 72 k-points, 5 steps): 3.6 min on 4 vCPUs (AMD EPYC).", "VASP, r²SCAN single point with band energies (6 atoms, 160 k-points, bands at 199 k-points): 2.5 min on 16 vCPUs (AMD EPYC).", "Together these used 75 vCPU-minutes."]}}